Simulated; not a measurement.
{"formula": "Mg3In3Sn", "space_group": "P6_3/m", "property": "plasma frequency and Fermi velocity", "method": {"name": "r²SCAN", "program": "The DFT code and BoltzTraP2 26.3.1", "known_error": "In our tests on 28 metals, its plasma frequencies missed the measured ones by 13% in the median and were mostly too high, most of all in the magnets Fe and FeSn, at 1.7 and 2.6 times the measured."}, "notes": ["BoltzTraP2 interpolated the bands from 3864 irreducible k-points. The sums over the Fermi surface are at 300 K, without spin–orbit coupling. The plasma frequency is Drude's, unscreened. All electrons are taken to have one mean free path λ, which isn't calculated. Correlations that make electrons heavier are left out."], "structure": {"cell": {"a": 8.414, "c": 5.53}, "sites": [["Mg", "6h", 0.0478, 0.24, 0.25], ["In", "6h", 0.4632, 0.3651, 0.25], ["Sn", "2c", "1/3", "2/3", 0.25]], "relaxed_in": "r²SCAN", "starting_structure": "a calculated one from the Alexandria database"}, "values": {"plasma_frequency_eV": 5.98, "rms_fermi_velocity_1e5_m_per_s": 8.92, "resistivity_times_mean_free_path_1e-16_ohm_m2": 13.0, "lowest_plasma_frequency_eV": 5.82, "highest_plasma_frequency_eV": 6.06, "resistivity_times_mean_free_path_along_best_axis_1e-16_ohm_m2": 12.8, "resistivity_times_mean_free_path_along_worst_axis_1e-16_ohm_m2": 13.5}, "ground_state": {"method": "r²SCAN", "program": "dft", "energy_above_hull_meV_per_atom": 142, "magnetic_order": "none"}, "notes_on_the_results": {"notes": ["The plasma frequency is 6.06 eV in the ab plane and 5.82 along c, with a root mean square of 5.98. On their own k-mesh, these sums have 0.42 states per eV and atom at the Fermi level.", "The resistivity times λ is 12.8 × 10⁻¹⁶ Ω m² in the ab plane and 13.5 along c, with a harmonic mean of 13.0."]}, "run_times": {"this_property": ["r²SCAN single point with band energies, 12 runs (14 atoms, 175 k-points): from 9 s (bands at 40 k-points) to 2.5 min (bands at 1,932 k-points) on 16 vCPUs (Intel Xeon), summing to 12 min.", "BoltzTraP2, band interpolation and Boltzmann transport, 5 runs (14 atoms, 10 bands): from 7 s (40 irreducible k-points) to 23 s (1,394 irreducible k-points) on 4 vCPUs (AMD EPYC), summing to 61 s.", "BoltzTraP2, band interpolation and Boltzmann transport (14 atoms, 10 bands, 3,864 irreducible k-points): 66 s on 32 vCPUs (Intel Xeon).", "Together these used 3.8 vCPU-hours."]}}